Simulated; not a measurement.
{"formula": "BaPd2Bi2", "space_group": "P2_1/m", "property": "optical response and colour of a metal", "method": {"name": "r²SCAN+rVV10", "program": "dft", "known_error": "In our tests on 21 metals, its reflectance near 633 nm missed the measured one by 4 percentage points in the median, but by 19 to 28 in copper, TiN and AuAl₂, and in an earlier test by 38 in VN."}, "notes": ["The spectrum is that of independent particles, without local fields or spin–orbit coupling. The free electrons' damping isn't calculated, but taken as 0.1 eV. The transitions between bands are smeared by 0.1 eV, and their lifetimes, which would smooth peaks and dips, are left out.", "A reflectance is a flat surface's at normal incidence, and the colour is that of its mirror reflection in daylight. They and ε are means over polarisations. The film is free-standing and has that mean ε, and the sunlight is AM1.5G. The sphere is far smaller than the wavelength, and a value for a range is a mean over photon energy. The dip is the lowest clear local minimum from 390 to 750 nm, and its place is only rough.", "The lowest plasmon is taken as the first energy at which ε₁ rises through zero with an ε₂ under 2, or under 5 if that zero is sharp. The strongest peak of energy loss can lie far higher. Over 8 eV ε₁ often grazes zero, so the plasmon can be many eV wide, and another zero could have counted. Its energy hasn't been tested against measurement."], "caution": "The crystal's structure or ground state is in some doubt; see the notes after the results.", "values": {"unscreened_plasma_energy_of_free_electrons_eV": 3.95, "least_unscreened_plasma_energy_over_polarisations_eV": 2.33, "polarisation_of_plasmon_and_onset": "in the direction in which the crystal conducts best", "lowest_plasmon_eV": 10.67, "interband_onset_eV": null, "reflectance_percent": {"450 nm": 33, "550 nm": 38, "633 nm": 54, "650 nm": 55}, "permittivity_at_633_nm": {"ε1": -4.7, "ε2": 9.0}, "dip_in_reflectance": {"wavelength_nm": 500, "reflectance_percent": 30}, "interband_ε2": {"0.5 eV": 67, "0.75 eV": 45, "1 eV": 25, "1.25 eV": 18, "1.5 eV": 13, "2 eV": 8.3, "3 eV": 9.4, "5 eV": 7.0}, "plasmonic_quality_−ε1/ε2_at_633_nm": 0.52, "colour_CIELAB": {"L*": 70, "a*": 14, "b*": 10, "C*": 17}, "sunlight_absorbed_by_an_opaque_piece_percent": 43, "daylight_through_a_10_nm_film_percent": 52, "width_of_hyperbolic_range_eV": 0.0, "absorption_of_a_small_sphere_in_water_um2_per_um3": {"400 to 700 nm": 25, "700 to 1350 nm": 7.5}, "mean_interband_ε2_from_800_to_2500_nm": 31}, "structure": {"cell": {"a": 4.945, "b": 4.861, "c": 10.833, "beta": 91.46}, "sites": [["Ba", "2e", 0.2395, 0.25, 0.2417], ["Pd", "2e", 0.2513, 0.25, 0.6252], ["Pd", "2e", 0.8065, 0.25, 0.0006], ["Bi", "2e", 0.2881, 0.25, 0.8807], ["Bi", "2e", 0.7469, 0.25, 0.5016]], "relaxed_in": "r²SCAN+rVV10", "starting_structure": "a calculated one from the Materials Project"}, "ground_state": {"method": "r²SCAN+rVV10", "program": "dft", "energy_above_hull_meV_per_atom": 0, "magnetic_order": "none"}, "notes_on_the_results": {"notes": ["The free electrons' plasma energy is 3.95 eV (4.6 nearly perpendicular to the bc plane, 4.5 along b and 2.3 at 3° from c). The plasmon is given for light polarised in the direction in which the crystal conducts best. That polarisation's ε₁ first rises through zero at 2.41 eV, but with an ε₂ of 7.1 that is too damped to count as a plasmon. The lowest zero that is sharp, or has little loss, is the plasmon at 10.67 eV.", "Up to 8 eV, the mean ε₂ of the transitions between bands has a local peak of 9.5 at 3.1 eV. For light polarised in the direction in which the crystal conducts best, the ε₂ of the transitions between bands is already over 1 at 0.3 eV, the lowest energy that is looked at, so no onset is given. A clear window, in which it stays under 1 just above the plasmon, is looked for only where the plasmon lies under 5 eV.", "Between 0.5 and 5 eV, a small sphere of it in water absorbs with its most prominent peak at 2.20 eV, where its cross-section for each volume is 35 μm² per μm³ and ε is −1.5 + 4.7i for the polarisation that absorbs most. By 5 eV that cross-section has risen further, to 64. The sphere's plasmon needs ε₁ near −3.5 and a small ε₂.", "From 4.08 eV to 4.97 eV, ε₁ is negative for one polarisation and positive for another, and that is the widest of several such stretches. But to count as hyperbolic it has to be larger in size than ε₂ in both, and no such range is 0.05 eV wide. Within that stretch it comes nearest at 4.71 eV, where ε is −0.83 + 7.1i at 6° from a and 1.1 + 9.1i nearly perpendicular to the ab plane.", "The remaining notes are on the crystal's structure and ground state.", "Only estimates put some other structures of this formula higher, so one may still be lower. They rest partly on a stored DFT result in the DFT code's r²SCAN, shifted by a fit to the scale of the DFT code's r²SCAN+rVV10, and partly on a structure that a learned potential relaxed, and DFT didn't."]}, "run_times": {"this_property": ["r²SCAN+rVV10 single point with independent-particle optics (10 atoms, 252 k-points, 102 empty bands): 34 min on 16 vCPUs (AMD EPYC)."]}}